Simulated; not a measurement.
{"material": "an amorphous solid of 100.0% C by atoms, at 2.8 g/cm³", "nominal_atomic_percent": {"C": 100.0}, "how_its_cells_were_made": "Learned potentials (NEPs) cooled 6 melts of about 100 atoms (starting temperature 5000 to 5200 K) at 180 to 730 K/ps, at the stated density. Of several coolings of each, the amorphous one of lowest energy was annealed by the learned potential PET-MAD. The amorphous ones were 3 from NEP89. VASP, in r²SCAN+rVV10 without spin, then relaxed each glass's atoms at 0 K. Springs hindered gas molecules from forming while it was hot. The density is an input. So fast a quench leaves far more dangling bonds than a real film has, and the composition may really crystallise or unmix.", "cells": 3, "density": {"method": "It's an input.", "g_per_cm3": 2.8}, "pressure": {"method": "The static pressure at that density, in r²SCAN+rVV10 by our DFT code.", "known_error": "It was within 1.5 GPa of VASP's in 19 films. It depends on the quench, and isn't a prediction of a deposited film's stress.", "gpa": 3.1}, "thermal_conductivity": {"method": "Calculated by the harmonic theory of Allen and Feldman, in r²SCAN+rVV10 without spin, by our plane-wave PAW DFT code. That relaxed each cell's atoms again at its volume, to 0.003 eV/Å, and found its force constants by perturbation theory, at 500 eV and the k-point (¼, ¼, ¼). They were interpolated to 4×4×4 wavevectors. The long-ranged forces of the Born charges are left out in every cell, where the filled and empty levels at that k-point, which may be a defect's, lie within 0.5 eV, and the levels there are smeared by 0.05 eV. A mode's diffusivity sums its couplings to the others by the heat flux, and we gave that sum's delta function a Gaussian's standard deviation of 2.8 to 2.9 meV, which is four spacings of the lower half of the modes. The modes have Bose–Einstein statistics, and the structure is frozen at every temperature. Anharmonicity, the long free paths of sound waves, any electrons' heat and a film's interfaces are left out.", "known_error": "It failed its check, and can read far too low. For 17 films of silicon nitride, silicon and carbon at room temperature, it gave a median 0.7 of the measured value, and 0.4 to 1.0 for eight in ten. It told them apart no better than one constant does. Hydrogenated silicon came out at a third of the measured value, and a bulk diamond-like carbon at under a tenth. Three carbon films read 0.8 to 1.5 at room temperature, and 0.4 to 0.9 at 100 K.", "numerical_tests": "In tests on ten networks' cells, more k-points moved the value at 300 K by 1% or less, and the Born charges' forces by up to 3%. Twice the atoms raised silicon's by 11%. VASP's force constants, with our own sum, agreed within about 1% in one cell.", "cautions": ["Some of these results are doubtful; see the notes after them."], "at_300_k_w_per_m_k": 2.03, "its_standard_error_over_the_cells": 0.04, "by_cell_at_300_k_w_per_m_k": {"1": 2.04, "2": 1.96, "3": 2.09}, "thermal_diffusivity_at_300_k_mm2_per_s": 1.04, "by_temperature_w_per_m_k": {"100 K": 0.442, "150 K": 0.857, "200 K": 1.29, "250 K": 1.69, "300 K": 2.03, "400 K": 2.55, "500 K": 2.9, "600 K": 3.13}, "notes_on_the_results": {"cautions": ["In cells 1 and 3, halving or doubling the Gaussian changes the value at 300 K by 12%.", "In every cell, halving or doubling the Gaussian changes the value at 100 K by 30 to 41%."]}}, "minimum_thermal_conductivity": {"method": "Cahill and Pohl's formula, for comparison, with the speeds of sound from Voigt's averages of VASP's r²SCAN+rVV10 elastic constants. For those a learned potential proposed how the ions follow a strain.", "known_error": "For 17 films, the value at 300 K was a median 0.75 of the measured one, and 0.55 to 1.5 for eight in ten. It told them apart no better than one constant does.", "longitudinal_and_transverse_speeds_km_per_s": [14.5, 8.85], "at_300_k_w_per_m_k": 1.9, "at_high_temperature_w_per_m_k": 4.8}, "thermodynamics": {"method": "Our harmonic sums over the same r²SCAN+rVV10 modes of our DFT code, at constant volume.", "known_error": "They weren't checked against measurements. They leave out anharmonicity, expansion, the glass transition and the configurational entropy.", "heat_capacity_j_per_g_k": {"100 K": 0.0766, "150 K": 0.201, "200 K": 0.359, "250 K": 0.531, "300 K": 0.701, "400 K": 1.0, "500 K": 1.24, "600 K": 1.42}, "vibrational_entropy_at_300_k_j_per_k_and_mole_of_atoms": 4.43, "zero_point_energy_mev_per_atom": 167.0}, "vibrations": {"method": "Our sums over the same harmonic r²SCAN+rVV10 modes and Allen–Feldman diffusivities of our DFT code, with the cells pooled. A participation ratio is 1 where all atoms share a mode's energy equally.", "known_error": "They weren't checked against measurements. In four cells of various glasses, VASP's wavenumbers agreed within about 5 cm⁻¹ (root mean square). So small a cell describes the lowest band poorly, and overstates a localised mode's participation ratio.", "columns": ["per cent of the modes", "their mean diffusivity in mm²/s", "per cent of the conductivity at 300 K", "their mean participation ratio at Γ"], "by_wavenumber_per_cm": {"0 to 100": [0.1, 8.318, 2.1, null], "100 to 200": [1.2, 3.579, 11.4, 0.22], "200 to 300": [3.3, 1.753, 14.8, 0.42], "300 to 400": [5.3, 1.252, 15.0, 0.48], "400 to 500": [7.1, 1.021, 14.3, 0.48], "500 to 600": [8.0, 0.96, 12.6, 0.51], "600 to 700": [9.2, 0.868, 10.8, 0.52], "700 to 800": [9.8, 0.767, 8.1, 0.52], "800 to 900": [8.5, 0.715, 5.1, 0.49], "900 to 1000": [7.6, 0.586, 2.9, 0.39], "1000 to 1100": [7.9, 0.431, 1.6, 0.36], "1100 to 1200": [8.5, 0.272, 0.8, 0.34], "1200 to 1300": [6.6, 0.166, 0.3, 0.29], "1300 to 1400": [6.1, 0.094, 0.1, 0.18], "1400 to 1500": [4.6, 0.054, 0.0, 0.11], "1500 to 1600": [3.2, 0.027, 0.0, 0.08], "1600 to 1700": [2.0, 0.011, 0.0, 0.03], "1700 to 1800": [0.6, 0.019, 0.0, 0.04], "1800 to 1900": [0.2, 0.0, 0.0, 0.02], "2000 to 2100": [0.1, 0.0, 0.0, 0.02]}}, "notes_on_the_results": {"remarks": ["3 of the 6 melts ended with crystallites or stacked layers, and are left out."]}, "run_times": ["melt and quenches on learned NEPs in LAMMPS, and an anneal on PET-MAD-S 1.6, 6 runs (100 atoms): 3,679 to 3,854 s each on 4 vCPUs (Intel Xeon).", "r²SCAN+rVV10 relaxation, perturbation theory and Allen–Feldman sums in our DFT code, 3 runs (100 atoms): 312 to 321 s each on 16 vCPUs (AMD EPYC)."]}